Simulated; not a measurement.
{"formula": "LiRhPtGa", "space_group": "F-43m", "property": "optical response and colour of a metal", "method": {"name": "r²SCAN", "program": "dft", "known_error": "In our tests on 21 metals, its reflectance near 633 nm missed the measured one by 4 percentage points in the median, but by 19 to 28 in copper, TiN and AuAl₂, and in an earlier test by 38 in VN."}, "notes": ["The spectrum is that of independent particles, without local fields or spin–orbit coupling. The free electrons' damping isn't calculated, but taken as 0.1 eV. The transitions between bands are smeared by 0.1 eV, and their lifetimes, which would smooth peaks and dips, are left out.", "A reflectance is a flat surface's at normal incidence, and the colour is that of its mirror reflection in daylight. They and ε are means over polarisations. The film is free-standing and has that mean ε, and the sunlight is AM1.5G. The sphere is far smaller than the wavelength, and a value for a range is a mean over photon energy.", "The lowest plasmon is taken as the first energy at which ε₁ rises through zero with an ε₂ under 2, or under 5 if that zero is sharp. The strongest peak of energy loss can lie far higher. Over 8 eV ε₁ often grazes zero, so the plasmon can be many eV wide, and another zero could have counted. Its energy hasn't been tested against measurement."], "values": {"unscreened_plasma_energy_of_free_electrons_eV": 6.45, "lowest_plasmon_eV": 19.68, "interband_onset_eV": null, "reflectance_percent": {"450 nm": 55, "550 nm": 57, "633 nm": 58, "650 nm": 58}, "permittivity_at_633_nm": {"ε1": -4.0, "ε2": 20}, "interband_ε2": {"0.5 eV": 14, "0.75 eV": 16, "1 eV": 19, "1.25 eV": 19, "1.5 eV": 22, "2 eV": 19, "3 eV": 11, "5 eV": 6.0}, "plasmonic_quality_−ε1/ε2_at_633_nm": 0.2, "colour_CIELAB": {"L*": 80, "a*": 1, "b*": 2, "C*": 2}, "sunlight_absorbed_by_an_opaque_piece_percent": 38, "daylight_through_a_10_nm_film_percent": 25, "absorption_of_a_small_sphere_in_water_um2_per_um3": {"400 to 700 nm": 18, "700 to 1350 nm": 6.1}, "mean_interband_ε2_from_800_to_2500_nm": 18}, "structure": {"cell": {"a": 5.929}, "sites": [["Li", "4a", 0, 0, 0], ["Rh", "4c", 0.25, 0.25, 0.25], ["Pt", "4d", 0.75, 0.75, 0.75], ["Ga", "4b", 0.5, 0.5, 0.5]], "relaxed_in": "r²SCAN", "starting_structure": "a calculated one from the Alexandria database"}, "ground_state": {"method": "r²SCAN", "program": "dft", "energy_above_hull_meV_per_atom": 0, "magnetic_order": "none"}, "notes_on_the_results": {"notes": ["The mean ε₁ first rises through zero at 6.58 eV, but with an ε₂ of 3.5 that is too damped to count as a plasmon. With such a loss a zero counts only if its width is under a fifth of its energy, and this one's width is 4.54 eV. The lowest zero that is sharp, or has little loss, is the plasmon at 19.68 eV.", "Up to 8 eV, the mean ε₂ of the transitions between bands has a local peak of 22 at 1.6 eV. It is already over 1 at 0.3 eV, the lowest energy that is looked at, so no onset is given. A clear window, in which it stays under 1 just above the plasmon, is looked for only where the plasmon lies under 5 eV.", "The absorption of a small sphere of it in water has no strong, clear peak between 0.5 and 5 eV, but rises to 80 μm² per μm³ by 5 eV. The sphere's plasmon needs ε₁ near −3.5 and a small ε₂."]}, "run_times": {"this_property": ["r²SCAN single point with independent-particle optics (4 atoms, 11×11×11 k-mesh, 54 bands, k·p interpolation between the k-points): 38 s on 4 vCPUs (Intel Xeon)."]}}